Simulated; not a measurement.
{"material": "amorphous SiO₂/largely crystalline HfO₂ with an oxide layer of Ca", "family": "dipole layers between amorphous silica and largely crystalline hafnia", "design": {"dopant": "Ca", "codopant": null, "share": 50}, "added_cations_1e14_per_cm2": {"Ca": 7.26}, "method": "Learned potentials made this structure. NEP89 quenched the two films, and PET-MAD relaxed them, and then, with every mass set to 25 u, melted the middle of the stack at 5000 K, held it at 3200 K for 4.5 ps, cooled it to 1400 K in 9 ps and then to 100 K, and relaxed it. r²SCAN at 500 eV (PAW, Γ point, dipole correction) then relaxed it for up to 12 steps, towards 0.12 eV/Å. Atoms tagged 0 stayed where the potentials put them, and those tagged 2 moved as one body. The undoped stacks' and crystalline oxides' values were calculated beforehand in the DFT code, with the same PAW files. A threshold shift is the vacuum step of a blank, which is the same stack with a layer of HfO₂, less this stack's.", "check_against_measurements": "This method missed its check: for six elements, differences between mean shifts were 0.32 V off, where 0.25 was allowed and predicting no change gives 0.44. That supports a large change's direction, and not its size. The other quantities are unchecked. No measured shift was compared for Ca.", "limits": "There is no silicon channel, gate metal or fixed charge, and the layer was put at the interface by hand. The potentials have no explicit long-range electrostatics. PET-MAD's energies favour large dipoles more than r²SCAN's do, so it probably exaggerates differences between layers. The slab's free faces can set its gap. The melt's height is fixed by an assumed volume for each oxide, which the added thickness mostly repeats.", "note": "This is one small glass. Its step scatters from glass to glass by 0.6 to 1.2 V, depending on the layer, so only the mean of many is a prediction. A state's shares are as the DFT code divides it among the atoms, and another division would give other shares.", "zero_of_the_shifts": "The blank only adds HfO₂ to HfO₂, which should shift nothing, yet its vacuum step lies 0.26 ± 0.05 V from that of the stack with no layer, for an unknown cause. So the zero of these shifts is unsure by about that much, and those from the blank were mostly more negative than the measured ones.", "threshold_shift_of_all_cells_V": {"mean": -0.842, "standard_error": 0.079, "cells": 128, "mean_from_the_stack_with_no_layer": -0.578}, "r2SCAN": {"vacuum_step_hafnia_less_silica_eV": -1.34, "slab_gap_eV": 3.879, "highest_filled_state_shares": {"O": 0.94, "Si": 0.04, "Hf": 0.0, "Ca": 0.02}, "lowest_empty_state_shares": {"O": 0.53, "Si": 0.04, "Hf": 0.08, "Ca": 0.36}, "threshold_shift_V": -0.18, "largest_force_left_eV_per_angstrom": 0.104, "dopants": {"Ca": {"effective_coordination_number": 4.52, "oxygen_bond_angstrom": 2.323, "share_of_its_oxygens_on_Si": 0.35, "share_of_its_oxygens_on_Hf": 0.69}}, "Si_O_Si_bridges": 45, "oxygens_on_one_Si": 6, "O_O_bonds": 0}, "structure_from_the_learned_potentials": {"cell_angstrom": [10.5, 10.5, 29.0], "elements": "O Si O Si O O O Si O O Si Si O O Si Si O Si O Si O O O O O O Si O O Si Si O Si O O O O O O O O O Si O Si Si Si Si O O O O O O O O Si Si O O O O Si Si O O Si O O O O Si O O Hf O Hf O O O O O O O Hf Hf O Hf O O O O O O O O O O O Hf O Hf O O O Hf Hf O Hf O Hf O O O O Hf O O O O O Hf Hf Hf O Hf O Hf O O O O O Hf Hf O Hf Hf Hf O Hf O Hf O Ca Ca O O Ca O O Ca Ca Ca Ca Ca O O O O", "tags": "1001101011100111000101100011100111001000000110010111100010001011001111101211211111111112221221112222222121112221222121212221111122212112222111221111111111111111", "positions_angstrom": [[5.598, 2.466, 14.467], [8.084, 5.656, 6.747], [2.458, 1.23, 7.944], [2.928, 9.829, 14.004], [4.074, 6.101, 10.1], [4.621, 7.228, 5.652], [2.448, 2.879, 10.051], [8.967, 0.831, 7.332], [3.883, 6.532, 12.706], [6.033, 7.966, 10.46], [2.494, 3.188, 11.635], [7.81, 8.662, 6.949], [7.625, 8.585, 8.582], [8.32, 6.906, 10.738], [3.038, 6.167, 11.364], [6.658, 9.25, 9.689], [8.011, 5.58, 8.376], [2.859, 3.557, 5.914], [8.404, 7.239, 6.42], [6.804, 6.764, 11.302], [5.014, 1.647, 7.39], [9.58, 9.295, 10.91], [9.916, 0.929, 13.256], [6.356, 9.006, 6.317], [0.539, 3.223, 8.112], [4.599, 8.04, 8.116], [6.643, 1.406, 11.158], [9.094, 4.501, 10.532], [6.985, 9.691, 14.34], [5.016, 5.669, 6.066], [3.93, 6.607, 8.542], [7.269, 10.42, 10.755], [1.24, 7.411, 9.381], [2.311, 4.78, 11.776], [9.648, 1.973, 6.383], [4.716, 5.544, 7.644], [3.862, 2.795, 12.425], [10.43, 6.488, 9.1], [6.643, 5.344, 5.982], [5.637, 10.237, 8.906], [2.336, 6.854, 8.3], [2.965, 3.714, 7.526], [6.07, 1.26, 8.537], [8.568, 4.382, 13.231], [4.906, 7.607, 13.42], [10.417, 3.417, 6.593], [4.815, 8.59, 6.586], [0.755, 0.875, 12.361], [9.85, 0.458, 8.626], [0.75, 0.731, 10.751], [1.779, 10.245, 12.925], [4.133, 9.009, 13.243], [1.854, 7.163, 10.892], [3.967, 4.629, 5.32], [7.546, 1.38, 7.89], [0.984, 8.976, 9.192], [4.734, 1.748, 13.338], [3.644, 0.997, 6.802], [3.87, 9.921, 6.371], [9.304, 4.615, 6.363], [7.675, 2.529, 11.67], [1.226, 3.705, 5.611], [9.015, 5.881, 9.645], [8.03, 4.146, 11.741], [8.76, 9.914, 6.544], [3.258, 1.998, 5.555], [10.464, 10.076, 9.872], [3.663, 0.837, 14.232], [5.929, 2.111, 9.888], [1.339, 2.45, 12.544], [5.612, 0.92, 12.288], [2.073, 2.758, 8.478], [1.439, 3.944, 15.996], [3.228, 9.14, 21.859], [8.463, 3.844, 18.094], [8.542, 7.787, 20.024], [1.476, 8.025, 22.144], [4.779, 4.391, 16.167], [8.228, 9.715, 16.636], [5.137, 7.226, 14.975], [3.106, 5.006, 18.012], [8.478, 5.295, 19.658], [4.981, 2.638, 19.967], [8.243, 0.107, 19.494], [3.376, 1.296, 19.509], [3.13, 6.396, 19.559], [5.206, 0.11, 19.584], [10.226, 0.112, 23.247], [8.475, 4.21, 23.673], [4.974, 4.209, 23.68], [10.165, 2.465, 17.978], [8.478, 1.404, 23.622], [1.478, 9.464, 23.671], [6.742, 7.948, 18.067], [4.934, 7.807, 20.04], [1.481, 7.665, 19.988], [10.225, 9.14, 21.858], [8.474, 9.462, 23.673], [4.975, 6.652, 23.623], [3.227, 5.36, 23.249], [10.223, 1.362, 21.662], [3.228, 0.109, 23.25], [1.473, 6.654, 23.616], [8.449, 2.612, 19.971], [1.472, 1.405, 23.619], [10.088, 1.253, 19.531], [10.289, 6.364, 19.537], [8.616, 3.886, 16.055], [6.726, 0.11, 23.249], [3.228, 3.89, 21.858], [8.474, 2.774, 22.147], [6.691, 2.426, 17.849], [6.722, 3.891, 21.86], [3.228, 1.363, 21.667], [4.976, 9.461, 23.676], [6.834, 8.421, 15.794], [6.72, 6.614, 21.667], [3.322, 2.478, 17.86], [6.723, 9.141, 21.857], [1.498, 2.218, 19.871], [10.225, 6.612, 21.663], [8.474, 8.025, 22.147], [6.724, 5.359, 23.251], [1.395, 3.775, 18.086], [3.0, 10.165, 18.531], [8.815, 9.01, 18.35], [10.233, 4.99, 17.927], [4.75, 9.045, 18.36], [1.478, 4.212, 23.673], [3.227, 6.613, 21.665], [4.979, 1.404, 23.625], [4.994, 5.345, 19.654], [8.477, 6.651, 23.617], [4.995, 3.988, 18.136], [6.759, 6.45, 19.49], [10.227, 3.888, 21.858], [4.976, 8.023, 22.148], [1.477, 2.774, 22.146], [10.227, 5.36, 23.246], [1.416, 5.096, 19.76], [6.72, 1.39, 19.592], [7.939, 6.828, 15.433], [4.975, 2.773, 22.15], [6.724, 1.365, 21.665], [3.452, 6.174, 16.072], [6.764, 0.939, 15.838], [10.162, 7.54, 17.785], [3.401, 7.566, 17.85], [6.798, 4.842, 15.04], [6.41, 7.347, 12.779], [0.036, 10.126, 18.561], [9.998, 3.024, 14.372], [1.552, 8.939, 17.45], [9.804, 5.985, 16.003], [8.523, 9.632, 12.748], [3.348, 2.75, 15.624], [2.345, 9.099, 15.291], [6.674, 5.121, 11.443], [5.427, 9.797, 16.68], [6.763, 5.061, 17.877]]}, "structure_after_r2SCAN": {"cell_angstrom": [10.5, 10.5, 29.0], "elements": "O Si O Si O O O Si O O Si Si O O Si Si O Si O Si O O O O O O Si O O Si Si O Si O O O O O O O O O Si O Si Si Si Si O O O O O O O O Si Si O O O O Si Si O O Si O O O O Si O O Hf O Hf O O O O O O O Hf Hf O Hf O O O O O O O O O O O Hf O Hf O O O Hf Hf O Hf O Hf O O O O Hf O O O O O Hf Hf Hf O Hf O Hf O O O O O Hf Hf O Hf Hf Hf O Hf O Hf O Ca Ca O O Ca O O Ca Ca Ca Ca Ca O O O O", "tags": "1001101011100111000101100011100111001000000110010111100010001011001111101211211111111112221221112222222121112221222121212221111122212112222111221111111111111111", "positions_angstrom": [[5.576, 2.618, 14.316], [8.084, 5.656, 6.747], [2.458, 1.23, 7.944], [2.996, 9.917, 13.843], [4.085, 6.146, 10.114], [4.621, 7.228, 5.652], [2.467, 2.954, 10.032], [8.967, 0.831, 7.332], [3.892, 6.67, 12.741], [6.042, 7.968, 10.433], [2.508, 3.29, 11.605], [7.81, 8.662, 6.949], [7.625, 8.585, 8.582], [8.358, 6.895, 10.716], [3.063, 6.259, 11.385], [6.677, 9.272, 9.695], [8.011, 5.58, 8.376], [2.859, 3.557, 5.914], [8.404, 7.239, 6.42], [6.826, 6.75, 11.215], [5.014, 1.647, 7.39], [9.631, 9.327, 10.926], [9.949, 1.064, 13.235], [6.356, 9.006, 6.317], [0.539, 3.223, 8.112], [4.599, 8.04, 8.116], [6.665, 1.395, 11.147], [9.101, 4.46, 10.469], [7.032, 10.122, 14.066], [5.016, 5.669, 6.066], [3.93, 6.607, 8.542], [7.296, 10.416, 10.753], [1.24, 7.416, 9.38], [2.331, 4.877, 11.795], [9.648, 1.973, 6.383], [4.716, 5.544, 7.644], [3.851, 2.901, 12.407], [10.43, 6.488, 9.1], [6.643, 5.344, 5.982], [5.637, 10.237, 8.906], [2.336, 6.854, 8.3], [2.965, 3.714, 7.526], [6.07, 1.26, 8.537], [8.53, 4.506, 13.113], [4.986, 7.794, 13.293], [10.417, 3.417, 6.593], [4.815, 8.59, 6.586], [0.758, 0.994, 12.316], [9.85, 0.458, 8.626], [0.758, 0.805, 10.706], [1.771, 10.335, 12.86], [4.197, 9.166, 12.983], [1.859, 7.221, 10.897], [3.967, 4.629, 5.32], [7.546, 1.38, 7.89], [0.984, 8.976, 9.192], [4.724, 1.799, 13.26], [3.644, 0.997, 6.802], [3.87, 9.921, 6.371], [9.304, 4.615, 6.363], [7.679, 2.527, 11.68], [1.226, 3.705, 5.611], [9.03, 5.862, 9.626], [7.997, 4.142, 11.652], [8.76, 9.914, 6.544], [3.258, 1.998, 5.555], [10.492, 10.105, 9.867], [3.652, 0.921, 14.163], [5.978, 2.132, 9.868], [1.332, 2.569, 12.488], [5.516, 0.965, 12.166], [2.073, 2.758, 8.478], [1.705, 4.648, 15.774], [3.493, 9.797, 21.575], [8.715, 4.49, 17.833], [8.804, 8.437, 19.743], [1.74, 8.682, 21.86], [5.01, 4.946, 15.847], [8.453, 10.276, 16.3], [5.339, 7.66, 14.868], [3.37, 5.589, 17.767], [8.716, 5.929, 19.394], [5.233, 3.285, 19.675], [8.472, 0.758, 19.144], [3.637, 1.93, 19.212], [3.403, 6.988, 19.3], [5.461, 0.757, 19.291], [10.491, 0.769, 22.963], [8.74, 4.867, 23.389], [5.238, 4.866, 23.397], [10.409, 3.065, 17.664], [8.742, 2.061, 23.338], [1.743, 10.121, 23.387], [7.009, 8.553, 17.784], [5.225, 8.438, 19.774], [1.736, 8.311, 19.68], [10.49, 9.797, 21.574], [8.739, 10.119, 23.389], [5.24, 7.31, 23.34], [3.492, 6.017, 22.965], [10.488, 2.02, 21.378], [3.493, 0.766, 22.966], [1.738, 7.311, 23.332], [8.712, 3.25, 19.688], [1.736, 2.062, 23.336], [10.333, 1.876, 19.23], [10.536, 7.002, 19.274], [8.902, 4.566, 15.814], [6.991, 0.767, 22.965], [3.493, 4.547, 21.574], [8.739, 3.431, 21.863], [6.952, 3.063, 17.561], [6.987, 4.548, 21.576], [3.492, 2.02, 21.383], [5.241, 10.118, 23.392], [7.014, 8.928, 15.555], [6.985, 7.271, 21.383], [3.582, 3.073, 17.554], [6.988, 9.798, 21.573], [1.75, 2.857, 19.566], [10.49, 7.269, 21.379], [8.739, 8.682, 21.863], [6.989, 6.016, 22.967], [1.656, 4.392, 17.845], [3.241, 10.786, 18.256], [9.044, 9.636, 18.041], [10.498, 5.603, 17.702], [4.977, 9.668, 18.11], [1.743, 4.869, 23.389], [3.492, 7.27, 21.382], [5.244, 2.061, 23.342], [5.27, 5.965, 19.357], [8.742, 7.308, 23.333], [5.262, 4.605, 17.808], [7.007, 7.08, 19.216], [10.492, 4.545, 21.574], [5.24, 8.68, 21.864], [1.742, 3.431, 21.862], [10.492, 6.017, 22.962], [1.68, 5.729, 19.511], [6.967, 2.042, 19.313], [8.326, 7.534, 14.952], [5.24, 3.43, 21.866], [6.989, 2.022, 21.382], [3.496, 6.733, 15.806], [6.988, 1.449, 15.59], [10.37, 8.139, 17.512], [3.671, 8.147, 17.624], [7.066, 5.531, 14.804], [6.448, 7.285, 12.715], [0.268, 10.742, 18.27], [10.101, 3.37, 14.253], [1.788, 9.437, 17.318], [10.139, 6.573, 15.735], [8.787, 9.566, 12.879], [3.565, 3.348, 15.297], [2.5, 9.009, 15.068], [6.658, 5.113, 11.296], [5.639, 10.358, 16.419], [7.025, 5.715, 17.552]]}, "run_times": ["melt and quench of 2 cells with the learned potential PET-MAD, 64 runs (160 atoms): 2,224 to 5,007 s each on 4 vCPUs (AMD EPYC, Intel Xeon).", "r²SCAN relaxation, 128 runs (160 atoms): 94 to 841 s each on 16 vCPUs (AMD EPYC, Intel Xeon).", "HSE06 single point, 4 runs (160 atoms): 440 to 697 s each on 16 vCPUs (AMD EPYC, Intel Xeon)."]}